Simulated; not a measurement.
{"material": "amorphous Zn₇₃W₁₄Ga₁₃ oxide", "family": "amorphous oxide semiconductors", "design": {"base": "Zn", "second": "Ga", "second_percent": 13, "third": "W", "third_percent": 14, "fourth": null, "fourth_percent": 0}, "nominal_atomic_percent": {"Ga": 5.54, "O": 57.36, "W": 5.97, "Zn": 31.13}, "method": "One cell of this glass, which learned potentials quenched from the melt and DFT then relaxed. One cell's values scatter about the glass's. Springs kept the hot anions from pairing. So fast a quench leaves more disorder than a real glass has, and the composition may really crystallise or unmix. VASP then calculated the cells in r²SCAN+rVV10 at one k-point, without spin. A cell counts as relaxed if no force is over 0.15 eV/Å. A learned potential proposes how the ions follow a strain or a field, and directions in which it slides are pinned. That can leave one cell's modulus a fifth too high. The moduli are Voigt's averages, an upper bound. Neighbours are counted within 1.32 times the cation's usual distance to its three nearest anions, and their means are over the cations. The mean bond length averages each kind of bond's median. The formation energy is from the elements' crystals and molecules, whose runs had their own cutoff and k-meshes, with no correction. The electrons' responses are plain r²SCAN's. ε∞ is from our DFT code, by perturbation theory on a 3×3×3 mesh, with the cells as VASP had relaxed them. The ions' part of κ is VASP's, with Born charges from a finite field at one k-point. The spectrum is VASP's, of independent electrons on a 3×3×3 mesh, with the empty bands raised by HSE06's shift. Tauc's line is fitted where α is 30,000 to 200,000 per cm, and no gap is given where it ends well below the cells' lowest transitions. The index is at 633 nm, from our DFT code's ε∞, with that spectrum's dispersion.", "check_against_measurements": {"summary": "Against measurements on dense films and bulk glasses of oxides and oxynitrides, this method's mean error, and its root-mean-square error in a change, were: density 1% low and 5% (45 cases); Young's modulus 18% low and 21% (29 cases); index 1% high and 3% (34 cases); dielectric constant κ 3% low and 37% (76 cases); Tauc gap 13% low and 23% (31 cases, and 1 with no value). Over amorphous materials of all sorts, they were 1% high and 2% for 50 bond lengths, and 1% high and 13% for 53 coordination numbers. No formation energy or thermal conductivity was compared. Those cases had ε∞ from VASP's finite field at one k-point, so the index and κ with our DFT code's ε∞ haven't been compared with measurements.", "properties": {"density": {"bar": "met", "least_change_taken_as_resolved": "12%"}, "Young's modulus": {"bar": "missed, with an error in a change of 21% (23% among films), against a bar of 11% and 64% for predicting no change", "least_change_taken_as_resolved": "26%"}, "refractive index": {"bar": "missed, with an error in a change of 4.1% among films, against a bar of 3.5% and 19% for predicting no change", "least_change_taken_as_resolved": "7%"}, "dielectric constant κ": {"bar": "missed, with an error in a change of 37% (45% among films), against a bar of 15% and 90% for predicting no change", "least_change_taken_as_resolved": "57%"}, "mean bond length": {"bar": "missed, with an error in a change of 2.7% among films, against a bar of 2% and 22% for predicting no change", "least_change_taken_as_resolved": "4%"}, "mean coordination number": {"bar": "missed, with an error in a change of 13% (15% among films), against a bar of 10% and 69% for predicting no change", "least_change_taken_as_resolved": "17%"}}}, "atoms_in_the_cell": {"Ga": 6, "O": 59, "W": 6, "Zn": 32}, "density_g_per_cm3": 6.083, "youngs_modulus_gpa": 93.08, "mean_coordination": 4.659, "mean_bond_length_angstrom": 1.969, "formation_energy_ev_per_atom": -1.801, "static_dielectric_constant": 15.519, "refractive_index": 2.086, "bulk_modulus_gpa": 93.736, "shear_modulus_gpa": 34.874, "electronic_dielectric_constant": 4.149, "hse06_gap_between_levels_at_gamma_ev": 3.473, "failures": [], "structure_from_the_learned_potential": {"cubic_cell_side_angstrom": 10.832, "positions_angstrom": {"Ga": [[8.492, 4.236, 2.572], [7.949, 9.426, 2.111], [4.256, 10.592, 9.501], [5.461, 3.434, 2.214], [0.015, 1.847, 9.109], [1.197, 9.726, 8.808]], "O": [[1.063, 2.682, 7.761], [9.268, 8.901, 6.667], [8.912, 10.766, 1.121], [4.116, 0.424, 0.39], [5.256, 7.486, 3.436], [4.831, 5.139, 1.82], [9.008, 0.449, 4.987], [8.522, 8.932, 3.905], [6.175, 10.098, 9.004], [4.38, 10.056, 7.23], [2.031, 8.851, 7.346], [6.669, 9.773, 6.075], [2.46, 0.408, 9.033], [6.877, 3.698, 3.413], [3.706, 3.797, 7.104], [0.15, 8.022, 8.713], [0.57, 10.73, 5.776], [9.216, 6.038, 9.547], [0.035, 10.016, 3.193], [2.411, 6.772, 3.208], [7.535, 5.99, 2.257], [1.885, 5.398, 5.629], [3.148, 9.697, 4.379], [9.114, 3.451, 6.098], [6.406, 8.792, 1.184], [3.726, 3.998, 9.856], [9.191, 8.032, 1.431], [6.653, 0.073, 2.748], [4.927, 1.458, 8.523], [3.392, 8.976, 2.05], [7.694, 0.916, 7.752], [10.196, 6.035, 7.027], [6.356, 2.67, 0.753], [1.136, 9.565, 10.746], [6.607, 6.655, 10.347], [9.761, 5.232, 3.682], [9.152, 2.369, 2.616], [9.472, 3.062, 8.837], [4.1, 2.582, 3.159], [5.898, 1.408, 5.855], [7.626, 6.471, 4.967], [9.2, 4.456, 0.843], [1.585, 0.989, 2.105], [0.219, 8.068, 4.998], [6.833, 3.937, 8.793], [0.688, 2.809, 4.41], [8.687, 8.8, 9.456], [4.777, 6.346, 7.5], [2.331, 6.061, 8.09], [2.686, 6.452, 0.187], [7.594, 7.102, 7.672], [1.489, 4.236, 2.187], [10.588, 0.095, 8.66], [0.424, 1.947, 0.055], [4.649, 5.006, 4.906], [3.517, 7.43, 5.608], [2.963, 1.361, 5.994], [3.954, 8.735, 9.676], [0.89, 4.569, 9.956]], "W": [[2.477, 5.256, 9.685], [6.001, 0.148, 7.294], [10.21, 9.679, 4.858], [3.593, 7.943, 3.853], [9.342, 7.318, 8.32], [3.636, 5.365, 6.307]], "Zn": [[10.45, 0.999, 1.815], [6.721, 8.589, 10.05], [8.923, 10.297, 8.006], [1.048, 7.262, 6.589], [5.891, 6.762, 1.356], [8.456, 6.474, 0.529], [3.866, 8.136, 7.823], [4.375, 2.076, 4.933], [7.541, 8.097, 5.882], [10.573, 4.144, 7.529], [7.952, 2.815, 7.52], [2.988, 5.364, 1.95], [8.922, 7.045, 3.306], [1.078, 1.838, 5.976], [0.79, 4.78, 4.041], [8.311, 4.025, 10.062], [3.076, 2.005, 7.879], [5.506, 2.815, 9.816], [2.116, 0.73, 0.227], [7.144, 0.29, 4.576], [0.178, 3.746, 0.828], [7.615, 1.44, 1.624], [6.276, 5.593, 3.912], [9.576, 2.279, 4.557], [2.728, 8.466, 0.29], [8.929, 5.266, 5.548], [2.648, 10.274, 6.167], [2.151, 2.553, 3.023], [10.033, 9.286, 0.174], [6.324, 5.838, 8.603], [5.074, 10.188, 1.652], [1.988, 10.166, 2.867]]}}, "structure_relaxed_by_dft": {"cubic_cell_side_angstrom": 10.755, "positions_angstrom": {"Ga": [[8.442, 4.215, 2.576], [7.895, 9.368, 2.086], [4.264, 10.477, 9.406], [5.46, 3.391, 2.151], [10.72, 1.814, 9.066], [1.197, 9.628, 8.756]], "O": [[1.014, 2.648, 7.72], [9.208, 8.835, 6.572], [8.863, 10.692, 1.076], [4.164, 0.527, 0.329], [5.244, 7.406, 3.419], [4.817, 5.094, 1.782], [8.956, 0.466, 4.957], [8.426, 8.876, 3.888], [6.183, 10.117, 8.979], [4.38, 9.955, 7.245], [2.045, 8.761, 7.3], [6.567, 9.757, 5.984], [2.468, 0.383, 8.959], [6.838, 3.621, 3.398], [3.626, 3.78, 7.145], [0.151, 7.951, 8.677], [0.586, 10.638, 5.766], [9.118, 5.943, 9.456], [10.75, 9.979, 3.157], [2.38, 6.732, 3.154], [7.47, 5.947, 2.269], [1.858, 5.361, 5.601], [3.142, 9.631, 4.37], [9.06, 3.434, 6.074], [6.345, 8.747, 1.177], [3.616, 3.874, 9.866], [9.137, 7.958, 1.419], [6.609, 0.131, 2.703], [4.893, 1.497, 8.374], [3.413, 8.935, 2.038], [7.681, 0.902, 7.659], [10.128, 6.004, 6.966], [6.431, 2.724, 0.654], [1.164, 9.487, 10.697], [6.548, 6.595, 10.287], [9.696, 5.218, 3.671], [9.135, 2.356, 2.58], [9.329, 3.013, 8.836], [4.105, 2.501, 3.05], [5.899, 1.511, 5.81], [7.516, 6.407, 4.973], [9.106, 4.434, 0.833], [1.637, 0.961, 2.094], [0.242, 8.002, 4.906], [6.708, 3.89, 8.708], [0.703, 2.804, 4.374], [8.622, 8.728, 9.406], [4.786, 6.291, 7.405], [2.356, 6.046, 8.037], [2.636, 6.377, 0.188], [7.511, 7.111, 7.622], [1.465, 4.208, 2.157], [10.502, 0.057, 8.628], [0.446, 1.923, 0.07], [4.596, 4.829, 4.863], [3.5, 7.328, 5.561], [2.962, 1.381, 5.924], [4.007, 8.618, 9.648], [0.8, 4.549, 9.822]], "W": [[2.423, 5.186, 9.61], [5.962, 0.239, 7.238], [10.119, 9.611, 4.857], [3.573, 7.892, 3.815], [9.26, 7.246, 8.271], [3.613, 5.31, 6.266]], "Zn": [[10.421, 0.951, 1.827], [6.64, 8.535, 9.962], [8.846, 10.183, 7.96], [1.058, 7.195, 6.499], [5.836, 6.751, 1.371], [8.392, 6.397, 0.514], [3.876, 8.044, 7.776], [4.367, 2.141, 4.875], [7.402, 8.073, 5.808], [10.459, 4.125, 7.539], [7.848, 2.834, 7.455], [2.982, 5.3, 1.941], [8.866, 7.016, 3.288], [1.058, 1.819, 5.934], [0.8, 4.782, 4.006], [8.086, 3.835, 10.102], [3.008, 2.001, 7.827], [5.366, 2.793, 9.745], [2.154, 0.763, 0.221], [7.092, 0.355, 4.526], [0.146, 3.716, 0.818], [7.619, 1.442, 1.571], [6.197, 5.527, 3.896], [9.524, 2.284, 4.524], [2.734, 8.37, 0.307], [8.867, 5.255, 5.531], [2.67, 10.216, 6.157], [2.154, 2.539, 3.0], [9.983, 9.212, 0.159], [6.286, 5.793, 8.547], [5.039, 10.183, 1.643], [1.932, 10.049, 2.868]]}}, "run_times": ["r²SCAN response to a field in our DFT code, 4 runs (103 atoms): 31 to 43 s each on one H100."]}